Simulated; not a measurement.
{"formula": "CaSiN2", "space_group": "Pbca", "property": "relaxed structure and ground state", "method": {"name": "LAK", "program": "VASP 6.6.1", "in_general": "The crystal is relaxed with density functional theory in VASP, a plane-wave PAW code, using LAK, a meta-GGA functional, with spin. DFT starts from a learned potential's guess (PET-MAD or PET-OMat) where that lies near the starting structure, and from the starting structure too where the guess goes far. A few collinear magnetic orders are tried wherever a moment survives, and the relaxation keeps the starting symmetry unless such an order lowers it. All this is at 0 K, for perfectly ordered crystals, without zero-point energy, spin–orbit coupling, a Hubbard U or long-range dispersion forces. VASP gives the energies, forces and stresses, and our own optimiser moves the atoms and the cell, with the stress corrected for the finite cutoff."}, "values": {"volume_Å3_per_atom": 12.18, "density_g_per_cm3": 3.28, "formation_energy_eV_per_atom": -1.348, "band_gap_eV": 4.17, "least_direct_gap_eV": 4.17, "magnetic_order": "none"}, "structure": {"cell": {"a": 5.146, "b": 10.237, "c": 14.794}, "sites": [["Ca", "8c", 0.151, 0.2253, 0.1881], ["Ca", "8c", 0.2395, 0.5077, 0.5653], ["Si", "8c", 0.1832, 0.2298, 0.4375], ["Si", "8c", 0.2245, 0.5173, 0.8121], ["N", "8c", 0.0958, 0.5217, 0.2163], ["N", "8c", 0.149, 0.7258, 0.0362], ["N", "8c", 0.2003, 0.5728, 0.409], ["N", "8c", 0.2272, 0.1801, 0.8387]], "relaxed_in": "LAK", "starting_structure": "a measured one from the Crystallography Open Database", "before_relaxation": {"space_group": "Pbca", "cell": {"a": 5.123, "b": 10.207, "c": 14.823}, "sites": [["Ca", "8c", 0.1538, 0.2259, 0.1876], ["Ca", "8c", 0.2414, 0.5097, 0.565], ["Si", "8c", 0.1828, 0.23, 0.4372], ["Si", "8c", 0.2265, 0.5166, 0.8121], ["N", "8c", 0.0949, 0.5226, 0.2155], ["N", "8c", 0.1495, 0.7239, 0.0354], ["N", "8c", 0.1972, 0.5732, 0.409], ["N", "8c", 0.2238, 0.1798, 0.8382]]}}, "measured": ["Measured at 150 K: a = 5.123 Å, b = 10.207 Å and c = 14.823 Å (Gál et al., Inorganic Chemistry, 2004; COD 4311197). The relaxed volume is 0.6% larger. In the measured cell, the relaxed fractional coordinates put every atom within 0.03 Å of its measured place."], "notes_on_the_results": {"notes": ["Relaxed CaSiN₂: space group Pbca, 64 atoms in the primitive cell, 12.18 Å³ per atom, 3.28 g/cm³", "Neighbours: Ca1 has 8 N at 2.42 to 3.14 Å, 3 Ca (1 at 3.03 and 2 at 3.16 Å) and 2 Si at 3.04 and 3.11 Å [2 more N at 3.69 to 3.70 Å]. Ca2 has 6 N (4 at 2.41 to 2.50 and 2 at 2.80 to 3.02 Å), 1 Si at 2.98 Å and 1 Ca at 3.03 Å [1 more N at 3.30 Å]. Si1 and Si2 have 4 N at 1.73 to 1.77 Å [SiN₄ tetrahedron, angles 104 to 120°]. N1 and N3 have 2 Si at 1.74 to 1.77 Å (127 to 130° apart) and 4 Ca (2 at 2.41 to 2.49 and 2 at 2.79 to 3.08 Å). N2 has 2 Si at 1.75 and 1.76 Å (131° apart) and 3 Ca (1 at 2.47, 1 at 2.50 and 1 at 2.80 Å). N4 has 2 Si at 1.73 and 1.74 Å (136° apart) and 3 Ca (1 at 2.42, 1 at 2.46 and 1 at 3.14 Å). The shortest Si–Si distance is 3.14 Å.", "Formation energy: −1.348 eV per atom, from fcc Ca (space group Fm-3m), Si (space group Fd-3m) and N₂ molecules.", "Magnetism: no moments survive from a start with parallel spins.", "Band gap (LAK): 4.17 eV, direct, at Γ. The valence bands are as high at a point near k = (0.16, 0, 0), to within 0.01 eV. Here k is in the reciprocal axes of the conventional cell."]}, "run_times": {"this_calculation": ["The learned potential PET-MAD, first guess at the structure, which DFT may not use (64 atoms): 13 s on 4 vCPUs (Intel Xeon).", "VASP, LAK single point (64 atoms, 6 k-points, spin-polarised, light settings): 36 min on 4 vCPUs (Intel Xeon).", "VASP, LAK single point (64 atoms, 30 k-points): 19 min on 16 vCPUs (Intel Xeon).", "The learned potential PET-OMat, finite-difference Hessian to precondition DFT's relaxation (64 atoms): 15 s on 4 vCPUs (AMD EPYC).", "VASP, LAK relaxation (64 atoms, 6 k-points, 5 steps): 26 min on 16 vCPUs (AMD EPYC).", "VASP, LAK single point with band energies (64 atoms, 16 k-points, bands at 56 k-points): 62 min on 16 vCPUs (Intel Xeon).", "Together these used 31 vCPU-hours."]}}